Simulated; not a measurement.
{"formula": "SrAg", "space_group": "Pnma", "property": "phonon-limited electrical resistivity", "method": {"name": "Harmonic phonons and their coupling to the electrons by linear response in r²SCAN, without spin–orbit coupling, and then the Boltzmann equation, whose result our own script scales to the converged plasma energy", "program": "dft", "known_error": "In our tests it gave 0.35 to 1.6 times the measured resistivities of 37 compounds, and typically 0.85 times."}, "notes": ["The mesh of phonons stands for a supercell 11 Å wide. The electrons' smearing of 0.4 eV, with which the phonons were calculated, can hide a weak charge-density wave. For the sums over the Fermi surface, the phonons and their coupling were interpolated onto a much denser mesh.", "The resistivity that is given without an axis is the inverse of the conductivity's mean over directions, the mean free path is a mean too, and the plasma energy a root mean square.", "In our tests on 20 superconductors, λ in r²SCAN was typically 1.5 times the value inferred from experiment."], "caution": "Some of these results are doubtful; see the notes after them.", "values": {"resistivity_300K_microohm_cm": 19, "resistivity_by_axis_300K_microohm_cm": {"a": 19, "b": 15, "c": 27}, "resistivity_rise_300K_percent_per_K": 0.34, "resistivity_77K_microohm_cm": 4.2, "resistivity_of_8nm_wire_along_best_of_three_axes_300K_microohm_cm": 28, "current_weighted_mean_free_path_300K_nm": 12, "drude_lifetime_300K_fs": 21, "electronic_thermal_conductivity_by_wiedemann_franz_300K_W_per_m_K": 38, "plasma_energy_eV": 3.5, "plasma_energy_by_axis_eV": {"a": 3.6, "b": 3.9, "c": 2.9}, "root_mean_square_fermi_speed_1e6_m_per_s": 0.52, "states_of_both_spins_at_fermi_level_per_eV_per_atom": 0.54, "electron_phonon_coupling_lambda": 0.2, "transport_electron_phonon_coupling": 0.2, "phonon_energy_below_which_half_of_the_transport_coupling_lies_meV": 9.3, "phonon_energy_below_which_half_of_the_resistivity_at_77K_lies_meV": 8.8}, "structure": {"cell": {"a": 16.676, "b": 4.767, "c": 6.362}, "sites": [["Sr", "4c", 0.0348, 0.25, 0.245], ["Sr", "4c", 0.285, 0.25, 0.0079], ["Ag", "4c", 0.1082, 0.25, 0.7569], ["Ag", "4c", 0.3577, 0.25, 0.4967]], "relaxed_in": "r²SCAN", "starting_structure": "a measured one from the Crystallography Open Database"}, "ground_state": {"method": "r²SCAN", "program": "dft", "energy_above_hull_meV_per_atom": 0, "magnetic_order": "none"}, "notes_on_the_results": {"notes": ["In μΩ cm, the resistivity is 1207 times the transport coupling, λ_tr, over the square of the plasma energy in eV, times 0.99 for how fully 300 K excites the phonons, and times 0.99 for the rest: the current favours the states that scatter least, and the bands change within kT of the Fermi level. The rise with temperature and the value at 77 K are by Ziman's formula, which at 77 K lay 10 to 80% above the full Boltzmann equation in our tests.", "The wire is a square one along b, the best of three directions at right angles, whose walls scatter every electron diffusely. Wires in other directions may differ: in our two tests on cubic metals, they gave up to 7% more in NiAl, and about twice as much in ReO₃.", "The mean free path isn't scaled to the converged plasma energy, and its convergence with the mesh for the Fermi surface wasn't checked. With an eighth of the points on the mesh for the Fermi surface, the resistivity comes out within 1%, and the wire's differs by under 1%. The full mesh's density of states is within 3% of the converged one. The phonons' own mesh wasn't refined. At q = (0, 0, 0.5), q = (0, 0.5, 0.5), q = (0.5, 0, 0), q = (0.5, 0, 0.5), q = (0.5, 0.5, 0) and q = (0.5, 0.5, 0.5) in the reciprocal axes of the cell that is given, where a distortion would double the primitive cell, the phonons are merely interpolated, so an instability there could be missed."]}, "run_times": {"this_property": ["r²SCAN single point, 2 runs (16 atoms): 25 s (216 k-points) and 41 s (24 k-points) on 4 vCPUs (AMD EPYC).", "r²SCAN relaxation (16 atoms, 80 k-points, 2 steps): 64 s on 4 vCPUs (Intel Xeon Platinum 8488C).", "r²SCAN DFPT electron–phonon coupling with its ground state, Boltzmann resistivity and Eliashberg equations (16 atoms, 108 k-points, 4-point q-mesh, 2,048-point fine k- and q-mesh): 2.6 h on 60 vCPUs (Intel Xeon).", "Together these used 155 vCPU-hours."]}}